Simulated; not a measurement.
{"formula": "Ba4B8TeO19", "space_group": "Cc", "property": "relaxed structure and formation energy", "method": {"name": "r²SCAN", "program": "dft", "known_error": "On oxides and halides in our tests, it missed measured formation enthalpies by 0.07 eV per atom and volumes by 1% on average. Its competing phases and elements may have used any of our builds. Put on one zero, their energies agreed within 0.13 meV per atom in nine of ten, but about one magnetic run in fifty ended in another state."}, "notes": ["A learned potential took the relaxation's first steps, and DFT finished it. No distortion of lower symmetry was looked for, except any that an order of spins or orbitals brings, so the crystal may be unstable against one.", "The values with spin–orbit coupling rest on a further run, with no atom moved. All the others leave it out.", "The hull is built from a list of measured and predicted phases of these elements, in the same method. Most of those were relaxed by a learned potential and then loosely by DFT, which in a few left the potential's cell as it was.", "A label such as Ba1 counts that element's sites, in the structure's order.", "Our list of phases has no other structure of this formula, so none was compared.", "The gap in r²SCAN is typically 20 to 30% too narrow, by our tests."], "structure": {"cell": {"a": 11.514, "b": 6.673, "c": 19.795, "beta": 105.73}, "sites": [["Ba", "4a", 0, 0.1006, 0], ["Ba", "4a", 0.1275, 0.3524, 0.2107], ["Ba", "4a", 0.2408, 0.2329, 0.8971], ["Ba", "4a", 0.2794, 0.1438, 0.6868], ["B", "4a", 0.0069, 0.4552, 0.3603], ["B", "4a", 0.0638, 0.3862, 0.536], ["B", "4a", 0.1826, 0.2103, 0.3809], ["B", "4a", 0.248, 0.396, 0.0685], ["B", "4a", 0.2585, 0.2601, 0.5142], ["B", "4a", 0.3661, 0.2494, 0.3272], ["B", "4a", 0.3681, 0.0703, 0.0684], ["B", "4a", 0.4656, 0.4048, 0.8293], ["Te", "4a", 0.4668, 0.351, 0.1983], ["O", "4a", 0.0496, 0.0052, 0.6439], ["O", "4a", 0.0835, 0.064, 0.3758], ["O", "4a", 0.1108, 0.2639, 0.753], ["O", "4a", 0.115, 0.4339, 0.0623], ["O", "4a", 0.1265, 0.415, 0.3686], ["O", "4a", 0.1351, 0.2332, 0.5246], ["O", "4a", 0.2487, 0.1664, 0.3279], ["O", "4a", 0.2552, 0.1831, 0.0526], ["O", "4a", 0.2681, 0.1897, 0.4478], ["O", "4a", 0.2865, 0.4777, 0.5198], ["O", "4a", 0.3071, 0.4475, 0.1434], ["O", "4a", 0.3486, 0.1459, 0.5678], ["O", "4a", 0.369, 0.213, 0.2524], ["O", "4a", 0.3753, 0.4631, 0.3444], ["O", "4a", 0.4226, 0.1932, 0.837], ["O", "4a", 0.4419, 0.1454, 0.0216], ["O", "4a", 0.4413, 0.105, 0.1432], ["O", "4a", 0.4662, 0.408, 0.7536], ["O", "4a", 0.4739, 0.1445, 0.3745]], "relaxed_in": "r²SCAN", "before_relaxation": {"source": "a calculated one from the Open Quantum Materials Database", "space_group": "Cc", "cell": {"a": 11.497, "b": 6.66, "c": 19.663, "beta": 105.81}, "sites": [["Ba", "4a", 0, 0.0988, 0], ["Ba", "4a", 0.127, 0.3525, 0.2113], ["Ba", "4a", 0.2406, 0.2347, 0.8992], ["Ba", "4a", 0.2795, 0.1439, 0.6884], ["B", "4a", 0.0068, 0.4551, 0.3622], ["B", "4a", 0.0632, 0.3868, 0.5366], ["B", "4a", 0.1821, 0.2081, 0.3819], ["B", "4a", 0.2466, 0.3932, 0.069], ["B", "4a", 0.2593, 0.2615, 0.5157], ["B", "4a", 0.3653, 0.2477, 0.3287], ["B", "4a", 0.3683, 0.0679, 0.0693], ["B", "4a", 0.4642, 0.4048, 0.8311], ["Te", "4a", 0.4679, 0.3516, 0.1994], ["O", "4a", 0.0504, 0.0032, 0.6438], ["O", "4a", 0.0824, 0.0621, 0.3784], ["O", "4a", 0.1132, 0.2644, 0.7555], ["O", "4a", 0.1133, 0.4308, 0.0626], ["O", "4a", 0.1263, 0.414, 0.3691], ["O", "4a", 0.136, 0.233, 0.5266], ["O", "4a", 0.2476, 0.161, 0.3285], ["O", "4a", 0.2538, 0.1789, 0.0536], ["O", "4a", 0.2691, 0.1888, 0.449], ["O", "4a", 0.2858, 0.481, 0.5197], ["O", "4a", 0.3056, 0.4483, 0.1444], ["O", "4a", 0.3511, 0.1498, 0.5697], ["O", "4a", 0.369, 0.2098, 0.2536], ["O", "4a", 0.3725, 0.4628, 0.3456], ["O", "4a", 0.4211, 0.1931, 0.8392], ["O", "4a", 0.4407, 0.1462, 0.0213], ["O", "4a", 0.443, 0.1029, 0.1442], ["O", "4a", 0.4661, 0.4045, 0.755], ["O", "4a", 0.4745, 0.1455, 0.3771]]}}, "values": {"formation_energy_eV_per_atom": -2.712, "energy_above_hull_meV_per_atom": 0, "cohesive_energy_eV_per_atom": 6.27, "band_gap_eV": 4.46, "gap_is_direct": false, "least_direct_gap_eV": 4.52, "density_g_per_cm3": 4.84, "volume_Å3_per_atom": 11.44, "magnetic_order": "none", "formation_energy_with_spin_orbit_eV_per_atom": -2.71, "band_gap_with_spin_orbit_eV": 4.47, "least_direct_gap_with_spin_orbit_eV": 4.52, "dimensions_of_bonding": 3, "is_polar": true, "nearest_neighbours_Å": {"B–O": 1.37, "Te–O": 1.88, "Ba–O": 2.64}, "neighbours": {"Ba1 and Ba3": "11 O at 2.64 to 3.16 Å [more O from 3.74 Å]", "Ba2 and Ba4": "9 O at 2.67 to 3.24 Å [1 more O at 3.39 to 3.41 Å]", "B1 and B2": "3 O at 1.37 to 1.38 Å", "B3, B4, B5, B6, B7 and B8": "4 O at 1.43 to 1.52 Å", "Te": "6 O at 1.88 to 1.98 Å [TeO₆ octahedron, angles 82 to 99°]", "O1 and O3": "1 Te at 1.88 Å and 3 Ba at 2.71 to 2.85 Å", "O2, O5, O6, O7 and O10": "2 B at 1.37 to 1.50 Å (122 to 126° apart) and 2 Ba (1 at 2.64 to 2.68 and 1 at 3.01 to 3.24 Å)", "O4, O8, O9, O12, O14, O15, O16 and O19": "2 B at 1.37 to 1.52 Å (119 to 128° apart) and 2 Ba at 2.68 to 3.16 Å", "O11, O13, O17 and O18": "1 B at 1.49 to 1.51 Å, 1 Te at 1.95 to 1.98 Å (B–O–Te 125 to 130°) and 2 Ba at 2.77 to 2.90 Å"}, "shortest_distances_of_other_pairs_Å": {"Ba–B": 3.02, "Ba–Ba": 3.83}, "lowest_mixture_of_other_formulas": [{"formula": "BaB2O4", "space_group": "P2_1/c", "share_of_atoms": 0.438, "formation_energy_eV_per_atom": -2.903, "structure_is_from": "our own calculations"}, {"formula": "BaB4O7", "space_group": "Pnma", "share_of_atoms": 0.375, "formation_energy_eV_per_atom": -2.807, "structure_is_from": "the Materials Project"}, {"formula": "BaTeO4", "space_group": "Pbcn", "share_of_atoms": 0.188, "formation_energy_eV_per_atom": -1.948, "structure_is_from": "the Materials Project"}], "energy_above_that_mixture_meV_per_atom": -24}, "notes_on_the_results": {"notes": ["Through their 11 O, Ba1 and Ba3 each share faces with 2 Ba and 1 B, edges with 2 Ba and 4 B, and corners with 2 Ba, 9 B and 1 Te. Through their 9 O, Ba2 and Ba4 each share edges with 5 Ba, 3 B and 3 Te, and corners with 1 Ba and 4 B. Through its 3 to 4 O, each B shares a face with 0 to 1 Ba, edges with 1 to 3 Ba, and corners with 2 to 4 Ba, 3 to 4 B (B–O–B 119 to 128°) and 0 to 1 Te. Through its 6 O, Te shares edges with 6 Ba, and corners with 2 Ba and 4 B.", "The formation energy is relative to bcc Ba, α-rhombohedral B, trigonal Te and O₂ molecules.", "The BaB₂O₄ in the mixture lies 8 meV per atom below a measured form, which is in space group R3c (COD 2015570).", "The relaxed crystal is itself among the listed phases, one from OQMD.", "No moments survive from a start with parallel spins.", "The band gap is indirect, from the zone-boundary point k = (1, 0, 0) to Γ. The least direct gap lies at the zone-boundary point k = (1, 0, 0). Here k is in the reciprocal axes of the conventional cell."]}, "run_times": {"relaxation_and_ground_state": ["The learned potential PET-MAD, first guess at the structure, which DFT may not use (64 atoms): 41 s on 4 vCPUs (AMD EPYC).", "r²SCAN single point, 2 runs (64 atoms): 32 s (15 k-points, spin-polarised) and 46 s (64 k-points) on 16 vCPUs (AMD EPYC).", "r²SCAN single point (64 atoms, 9 k-points): 27 s on 4 vCPUs (AMD EPYC).", "r²SCAN relaxation (64 atoms, 15 k-points, 7 steps): 28 s on 16 vCPUs (AMD EPYC).", "r²SCAN single point with band energies, 2 runs (64 atoms, 15 k-points): 28 s (bands at 18 k-points) and 69 s (bands at 47 k-points) on 16 vCPUs (AMD EPYC).", "r²SCAN+SOC single point with band energies (64 atoms, 9 k-points, bands at 11 k-points): 63 s on 16 vCPUs (AMD EPYC).", "Together these used 75 vCPU-minutes."]}}